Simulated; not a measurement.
{"formula": "Pd3Tl", "space_group": "I4/mmm", "property": "optical response and colour of a metal", "method": {"name": "r²SCAN", "program": "dft", "known_error": "In our tests on 21 metals, its reflectance near 633 nm missed the measured one by 4 percentage points in the median, but by 19 to 28 in copper, TiN and AuAl₂, and in an earlier test by 38 in VN."}, "notes": ["The spectrum is that of independent particles, without local fields or spin–orbit coupling. The free electrons' damping isn't calculated, but taken as 0.1 eV. The transitions between bands are smeared by 0.1 eV, and their lifetimes, which would smooth peaks and dips, are left out.", "A reflectance is a flat surface's at normal incidence, and the colour is that of its mirror reflection in daylight. They and ε are means over polarisations. The film is free-standing and has that mean ε, and the sunlight is AM1.5G. The sphere is far smaller than the wavelength, and a value for a range is a mean over photon energy.", "The lowest plasmon is taken as the first energy at which ε₁ rises through zero with an ε₂ under 2, or under 5 if that zero is sharp."], "caution": "The crystal's structure or ground state is in some doubt; see the notes after the results.", "structure": {"cell": {"a": 4.174, "c": 7.585}, "sites": [["Pd", "2a", 0, 0, 0], ["Pd", "4d", 0, 0.5, 0.25], ["Tl", "2b", 0, 0, 0.5]], "relaxed_in": "r²SCAN", "starting_structure": "a calculated one from the Materials Project"}, "values": {"unscreened_plasma_energy_of_free_electrons_eV": 5.75, "least_unscreened_plasma_energy_over_polarisations_eV": 5.5, "polarisation_of_plasmon_and_onset": "along c", "lowest_plasmon_eV": null, "interband_onset_eV": null, "reflectance_percent": {"450 nm": 54, "550 nm": 61, "633 nm": 63, "650 nm": 64}, "permittivity_at_633_nm": {"ε1": -8.8, "ε2": 20}, "interband_ε2": {"0.5 eV": 20, "0.75 eV": 19, "1 eV": 24, "1.25 eV": 29, "1.5 eV": 29, "2 eV": 19, "3 eV": 9.3, "5 eV": 5.7}, "plasmonic_quality_−ε1/ε2_at_633_nm": 0.44, "colour_CIELAB": {"L*": 82, "a*": 0, "b*": 6, "C*": 6}, "sunlight_absorbed_by_an_opaque_piece_percent": 37, "daylight_through_a_10_nm_film_percent": 26, "width_of_hyperbolic_range_eV": 0.0, "absorption_of_a_small_sphere_in_water_um2_per_um3": {"400 to 700 nm": 20, "700 to 1350 nm": 5.0}, "mean_interband_ε2_from_800_to_2500_nm": 24}, "ground_state": {"method": "r²SCAN", "program": "dft", "energy_above_hull_meV_per_atom": 6, "magnetic_order": "none"}, "notes_on_the_results": {"notes": ["The free electrons' plasma energy is 5.75 eV (5.5 across c and 6.2 along c). The plasmon is given for light polarised along c, where the crystal conducts best. That polarisation's ε₁ first rises through zero at 4.15 eV, but with an ε₂ of 7.3 that is too damped to count as a plasmon. That polarisation has no plasmon up to 24 eV.", "Up to 8 eV, the mean ε₂ of the transitions between bands has a local peak of 31 at 1.4 eV. For light polarised along c, the ε₂ of the transitions between bands is already over 1 at 0.3 eV, the lowest energy that is looked at, so no onset is given.", "At 633 nm, depending on the polarisation, it reflects 64% across c and 61% along c, a contrast of 3 points.", "The absorption of a small sphere of it in water has no strong, clear peak between 0.5 and 5 eV, but rises to 75 μm² per μm³ by 5 eV. The sphere's plasmon needs ε₁ near −3.5 and a small ε₂.", "From 1.01 eV to 1.30 eV, ε₁ is negative for one polarisation and positive for another, and that is the widest of several such stretches. But to count as hyperbolic it has to be larger in size than ε₂ in both, and no such range is 0.05 eV wide. Within that stretch it comes nearest at 1.13 eV, where ε is 2.5 + 34i across c and −16 + 17i along c.", "The remaining notes are on the crystal's structure and ground state.", "The crystal lies 6 meV per atom above another structure of this formula, one from the Materials Project in space group I4/mmm too but with its atoms arranged differently."]}, "run_times": {"this_property": ["r²SCAN single point with independent-particle optics (4 atoms, 864 k-points, 36 empty bands): 2.3 min on 4 vCPUs (AMD EPYC)."]}}